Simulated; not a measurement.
{"formula": "PrGeSi", "space_group": "Imma", "property": "orbital make-up of the electronic states", "method": {"name": "r²SCAN, with Löwdin's projections of the states", "program": "our DFT code", "known_error": "In our tests on 61 crystals, our DFT code and VASP agreed within 0.05 eV on a centre and 1 point on a share nine times in ten, but another choice of orbitals often changes a share by 10 to 60% of itself, and typically moves a centre by 0.1 eV, or by 0.3 for an early metal's d and 0.7 for a metal's p."}, "notes": ["Our DFT code projects the states on free atoms' orbitals, made orthogonal by Löwdin's method, and our own script averages over energy, so counts and shares are approximate.", "A shell's centre is the mean energy of the middle 80% of its filled states, over all its element's atoms, and its marks are the means around their 10% and 90% points. Its count includes its share of the bonds, so a formally empty shell has one too.", "Energies are from the Fermi level, and states are counted down to −17 eV. A shell may have gaps between its marks, so its centre is a mean and needn't be a level. Weight in a distant band can pull a mark far out, and the centre too.", "Densities of states are of both spins, and are converged to about 5%, except beside narrow peaks and in dips. Those at the Fermi level are averaged over about 0.1 eV, so beside a steep edge they take in its tail.", "The rest of the states lies in shells that aren't named, such as most elements' outer s, or in no orbital, as between the atoms. Most metals' empty p shells aren't projected on, so their neighbours' counts and shares take in part of that weight.", "The d shell of Pr is wide enough to take in part of the neighbours' states, so its weight in the filled states and at the Fermi level can be too high.", "The remaining notes are on the crystal's structure and ground state.", "Pr is calculated as trivalent, with its 4f electrons held in the core, so their moment and levels are left out. Its PAW file is pslibrary's, regenerated with an added f projector that was set by agreement with VASP."], "values": {"filled_shells": {"Pr 5d": {"electrons_per_atom": 2.3, "centre_eV": -2.69, "lower_mark_eV": -8.3, "upper_mark_eV": -0.6}, "Ge 4s": {"electrons_per_atom": 1.4, "centre_eV": -8.76, "lower_mark_eV": -11.3, "upper_mark_eV": -1.9}, "Ge 4p": {"electrons_per_atom": 2.7, "centre_eV": -3.54, "lower_mark_eV": -8.0, "upper_mark_eV": -1.2}, "Si 3p": {"electrons_per_atom": 2.8, "centre_eV": -3.92, "lower_mark_eV": -8.4, "upper_mark_eV": -1.3}}, "states_at_the_fermi_level_per_eV_per_atom": 0.37, "mean_states_per_eV_per_atom_in_ranges_from_the_fermi_level": {"−1.5 to 0 eV": 0.36, "−0.3 to 0 eV": 0.31, "0 to 0.3 eV": 0.41, "0 to 1.5 eV": 0.48}, "shares_at_the_fermi_level_percent": {"Pr 5d": 39, "Ge 4p": 22, "Si 3p": 19, "Ge 4s": 9, "the rest": 12}, "states_at_the_fermi_level_per_eV_per_atom_of_its_element": {"Pr 5d": 0.43, "Ge 4s": 0.1, "Ge 4p": 0.24, "Si 3p": 0.21}}, "structure": {"cell": {"a": 4.188, "b": 4.195, "c": 15.227}, "sites": [["Pr", "4e", 0, 0.25, 0.1281], ["Ge", "4e", 0, 0.25, 0.5488], ["Si", "4e", 0, 0.25, 0.7127]], "relaxed_in": "r²SCAN", "starting_structure": "a calculated one from the Materials Project"}, "ground_state": {"method": "r²SCAN", "program": "our DFT code", "energy_above_hull_meV_per_atom": 47, "magnetic_order_without_4f_moments": "none"}, "notes_on_the_results": {"notes": ["Within 1.5 eV of the Fermi level the density of states, per eV and atom and averaged over about 0.1 eV, is highest (0.56) at +0.75 eV. Within 1.5 eV of the Fermi level it is lowest (0.28) at −0.25 eV."]}, "run_times": {"this_property": ["Our DFT code, r²SCAN single point with density of states (6 atoms, 9×9×9 k-mesh, 16×16×16 k-mesh for the density of states): 34 s on 16 vCPUs (AMD EPYC)."]}}